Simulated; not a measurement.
{"formula": "Na4Pu3AsS8", "space_group": "R-3m", "property": "band gap", "method": {"name": "HSE06, without phonons or spin–orbit coupling", "program": "dft", "known_error": "We have no test on such magnets, and in our tests on four magnetic dioxides of actinides HSE06 missed the measured gap by 0.3 eV on average."}, "notes": ["Whether the gap is direct is left open, since the calculated cell is nearly 4 copies of a smaller one, whose bands it folds together.", "Spin–orbit coupling, which is left out, splits a partly filled f shell, and may change this gap markedly.", "The remaining notes are on the crystal's structure and ground state.", "A partly filled 5f shell has several states in r²SCAN, and a calculation can end in one that is up to 0.1 eV per atom above the lowest, with another gap and another ranking of the magnetic orders.", "r²SCAN puts the filled 5f levels of plutonium too high and the empty ones too low, so the real gap may be much wider than r²SCAN's.", "r²SCAN can choose the wrong magnetic order, or give one to a crystal that really has none."], "caution": "The crystal's structure or ground state is in some doubt; see the notes after the results.", "structure": {"cell": {"a": 8.036, "c": 19.709}, "sites": [["Na", "3a", 0, 0, 0], ["Na", "9e", 0.5, 0, 0], ["Pu", "9d", 0.5, 0, 0.5], ["As", "3b", 0, 0, 0.5], ["S", "6c", 0, 0, 0.2448], ["S", "18h", 0.1587, 0.8413, 0.5746]], "relaxed_in": "r²SCAN", "starting_structure": "a calculated one from the Alexandria database"}, "values": {"band_gap_eV": 2.09, "gap_type": null, "least_direct_gap_eV": null, "band_gap_with_spin_orbit_eV": null}, "ground_state": {"method": "r²SCAN", "program": "dft", "energy_above_hull_meV_per_atom": 43, "band_gap_eV": 0.77, "band_gap_with_spin_orbit_eV": 0.58, "magnetic_order": "ferromagnetic", "kind_of_order_is_decided_in_this_method": false}, "notes_on_the_results": {"notes": ["HSE06 with spin–orbit coupling isn't set up here for magnets. The change that the coupling makes in r²SCAN would leave a gap of 1.89 eV, but what it does to this partly filled shell there needn't hold in HSE06.", "The remaining notes are on the crystal's structure and ground state.", "The ground state's moments on plutonium are the spins alone, without the orbital moments that spin–orbit coupling brings. The real moments on plutonium, and their order, may be quite different, or they may vanish.", "The magnetic order is undecided, since the lowest states are too close to rank with confidence."]}, "run_times": {"this_property": ["HSE06 single point with band energies, 2 runs (16 atoms, 3×3×3 k-mesh, bands at 3 k-points, spin-polarised): 3.9 to 4.5 min each on 16 vCPUs (Intel Xeon).", "PBEsol+U single point, 2 runs (16 atoms, 2×2×2 k-mesh, spin-polarised): 13 to 28 s each on 4 vCPUs (Intel Xeon).", "PBEsol+U search for the lowest filling of the orbitals (16 atoms, 2×2×2 k-mesh, spin-polarised, light settings): 1.7 min on 4 vCPUs (Intel Xeon).", "Together these used 2.4 vCPU-hours."]}}